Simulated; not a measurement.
{"formula": "CoPt2", "space_group": "Immm", "property": "magnetic ground state among collinear orders", "method": {"name": "r²SCAN", "program": "dft", "known_error": "On metals of V to Ni other than oxides and halides in our tests, it told rightly whether a magnet has a net moment or is an antiferromagnet in 82 of 96, made strong magnets' net moments 14% too large on average, and gave moments to 13 of 22 that have no magnetic order. Its competing phases and elements may have used any of our builds. Put on one zero, their energies agreed within 0.13 meV per atom in nine of ten, but about one magnetic run in fifty ended in another state."}, "notes": ["The moments are spins alone, and a site's is that within a sphere whose radius is about 0.4 of its atom's shortest bond.", "The values with spin–orbit coupling rest on a further run, with no atom moved and the spins started along c. All the others leave it out.", "Moments that are too large can reverse the polarisation's sign, as they do in iron.", "r²SCAN puts the magnetic metals Cr, Fe and Co too low in energy beside many of their compounds, so one that has been made can seem unstable, most of all where that element is among its competing phases.", "In our tests r²SCAN made most magnetic metals' net moments too large, a few by over half. A weak moment can be several times too large, and even a large one may not be real."], "caution": "Some of these results are doubtful; see the notes after them.", "structure": {"cell": {"a": 2.708, "b": 3.774, "c": 8.272}, "sites": [["Co", "2a", 0, 0, 0], ["Pt", "4i", 0, 0, 0.3391]], "relaxed_in": "r²SCAN", "starting_structure": "a calculated one from the Alexandria database"}, "values": {"magnetic_order": "ferromagnetic", "kind_of_order_is_decided_in_this_method": true, "net_moment_μB_per_formula_unit": 2.77, "magnetisation_T": 0.76, "site_moments_μB": {"Co": 2.21, "Pt": 0.36}, "spin_polarisation_at_fermi_level_percent": -29, "with_spin_orbit": {"sizes_of_spin_moments_μB": {"Co": 2.19, "Pt": 0.33}, "net_spin_moment_μB_per_formula_unit": 2.69}, "without_it_on_the_same_k_points": {"sizes_of_spin_moments_μB": {"Co": 2.21, "Pt": 0.36}, "net_spin_moment_μB_per_formula_unit": 2.76}, "list_of_orders": [{"order": "parallel spins", "energy_meV_per_magnetic_atom": 0}, {"order": "spins opposed in none of the Co–Co pairs at 2.71 Å, none at 3.77 Å and half at 4.75 Å", "energy_meV_per_magnetic_atom": 44}, {"order": "spins opposed in none of the Co–Co pairs at 2.71 Å, none at 3.77 Å and all at 4.75 Å", "energy_meV_per_magnetic_atom": 64}, {"order": "spins opposed in half of the Co–Co pairs at 2.71 Å, none at 3.77 Å and 1/4 at 4.75 Å", "energy_meV_per_magnetic_atom": 82}, {"order": "spins opposed in all of the Co–Co pairs at 2.71 Å, none at 3.77 Å and half at 4.75 Å", "energy_meV_per_magnetic_atom": 139}]}, "ground_state": {"method": "r²SCAN", "program": "dft", "energy_above_hull_meV_per_atom": 51}, "notes_on_the_results": {"notes": ["By their coarse meshes of k-points, the list's energies can be several meV off.", "The polarisation is averaged over about 0.1 eV, and is negative since it favours the minority spin.", "The crystal lies 51 meV per atom above another structure of this formula, one from Alexandria in space group I4/mmm.", "This is the lowest state found from 11 collinear starts. The list's distances and energies, per Co, are from rougher runs with fewer k-points, on the structure relaxed from parallel spins. With the two compared states relaxed and with the full k-points, the best other state of short period (spins opposed in none of the pairs at 2.71 Å, none at 3.77 Å and all at 4.75 Å) lies 64 meV per Co higher. An order that turns over less often, as with two layers up and two down, or unevenly, as with one spin in four, lies closer to parallel spins, at +41 meV per Co with the full k-points, but isn't counted as the best other state. The list leaves out further states, from +130 up."]}}